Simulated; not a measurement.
{"formula": "Li5YS4", "space_group": "Immm", "property": "band gap", "method": {"name": "HSE06, without phonons or spin–orbit coupling, but for the values that name the coupling", "program": "dft", "known_error": "In our tests on 150 semiconductors to which it gave 1 to 4 eV, HSE06 missed the measured gap by 0.3 eV on average, and was up to about 1 eV too narrow in ionic ones."}, "notes": ["HSE06's band edges were sought on its k-mesh, at points where the ground state's bands lie at or near their edges, and where its own levels pointed to a narrower gap. So a place that symmetry doesn't fix is usually taken from those bands, and is only rough.", "Coordinates of k are in the reciprocal axes of the conventional cell."], "structure": {"cell": {"a": 3.898, "b": 7.082, "c": 13.389}, "sites": [["Li", "2a", 0, 0, 0], ["Li", "8l", 0, 0.2126, 0.3214], ["Y", "2d", 0.5, 0, 0.5], ["S", "4h", 0, 0.2643, 0.5], ["S", "4j", 0.5, 0, 0.2909]], "relaxed_in": "r²SCAN", "starting_structure": "a calculated one from the Alexandria database"}, "values": {"band_gap_eV": 3.4, "gap_type": "indirect", "valence_top_at": "near k = (0.15, 0, 0)", "conduction_bottom_at": "zone-boundary point k = (0, 0, 1)", "least_direct_gap_eV": 3.5, "least_direct_gap_at": "Γ", "band_gap_with_spin_orbit_eV": 3.4}, "ground_state": {"method": "r²SCAN", "program": "dft", "energy_above_hull_meV_per_atom": 44, "band_gap_eV": 2.82, "magnetic_order": "none"}, "notes_on_the_results": {"notes": ["Spin–orbit coupling doesn't change the gap in r²SCAN on this structure, and so is taken not to change HSE06's."]}, "run_times": {"this_property": ["HSE06 single point with band energies (10 atoms, 48 k-points, bands at 6 k-points): 13 s on 16 vCPUs (AMD EPYC).", "r²SCAN+SOC single point with band energies (10 atoms, 48 k-points, with a search for the band edges over many further k-points): 6 s on 16 vCPUs (Intel Xeon).", "Together these used 5.1 vCPU-minutes.", "Of these, the runs added for a study of the band edges with spin–orbit coupling (methods run: r²SCAN+SOC) used 96 vCPU-seconds.", "A calculation may also rest on runs that weren't added for it."]}}